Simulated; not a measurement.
{"title": "GeH₄(g) → GeH₃* + H*, at the two atoms of one dimer (bare Ge and bare P) on Ge(001)-2×1", "sort": "dissociative adsorption", "process": "epitaxy on Ge from the vapour, or its doping, pretreatment or contamination", "equation": "GeH₄(g) → GeH₃* + H*", "surface": "Ge(001)-2×1: rows of dimers, eight to a cell. It is clean. The site is the two atoms of one dimer (Ge and P), which are bare. In the equation, * marks a group on the surface.", "molecules": ["germane"], "series": [{"series": "dissociative adsorption, as the site's atoms change (reaction: GeH₄(g) → GeH₃* + H*; crystal: Ge; face: (001)-2×1; cover of the other sites: none; site: the two atoms of one dimer)", "what_changes": "the site's atoms", "here": "at the two atoms of one dimer (bare Ge and bare P)"}, {"series": "dissociative adsorption, as the reaction changes (crystal: Ge; face: (001)-2×1; cover of the other sites: none; at the two atoms of one dimer (bare Ge and bare P))", "what_changes": "the reaction", "here": "GeH₄(g) → GeH₃* + H*"}], "method": {"slab": "The slab has 7 atomic layers, and was built at the bulk's r²SCAN+rVV10 lattice constants. Its lowest two layers are held, as is the underside's ending of H. The top's reconstruction and cover were chosen, and weren't tested against others. For this record DFT relaxed all but the 64 held atoms of the slab's 144 (Ge₁₁₁PH₃₂), in a periodic cell of 16.00 by 16.00 Å at 90° (2.56 nm²) that is 25 Å high.", "dft": "Plane-wave PAW DFT in our DFT code, with a cutoff of 510 eV (around which the plane waves fade out), the single k-point (0.25, 0.25), Gaussian smearing of 0.02 eV and a dipole correction. Each gas is one molecule in a box, at the same cutoff. Structures were converged on r²SCAN+rVV10's own forces, to 0.03 eV/Å unless a doubt says otherwise, by our optimiser, in which a learned potential only chooses the next point. Each energy is then a single point with a search for lower electronic states, magnetic ones included. The values in HSE06-D3(BJ), rev-vdW-DF2 and RPBE are such single points on r²SCAN+rVV10's structures, and not those methods' own minima or saddles. RPBE has no dispersion term, so can put a state that dispersion binds, as it does a large adsorbed molecule, far too high.", "search": "Paths were searched with the potential PET-MAD (PET-MAD-S 1.6, learned from r²SCAN without spin), with D3(BJ) added. From 2 choices of reacting atoms it relaxed 199 poses with the bonds half made, tried to climb from 22 of them to saddles, and drove the bonds from 20 other starts, and found 26 paths, repeats included. The choices were of these sorts: GeH₃ goes to the Ge atom and H to the P atom; GeH₃ goes to the P atom and H to the Ge atom. Some of those tries were on this slab with its other bare atoms of group IV capped by H, since the potential can let them catch the fragments. A saddle from there was only a first guess on the bare slab. 5 of the lowest paths were then tried in DFT. The record gives one that runs downhill from the gas if there is one, and otherwise the lowest, preferring those without side reactions. Each saddle has a negative curvature in DFT, and was followed down on both sides. A lower path, or another reaction altogether, may exist. Any barrier between the gas and the path's start wasn't searched for in DFT.", "zero_point_terms": "They are harmonic, from the vibrations of 11 atoms at and around the reacting bonds, with all the others held. Each is for r²SCAN+rVV10's own states, and needn't suit a method whose value is between others.", "warnings": "The optimiser's points go through the program's interface for dynamics, which can warn of a trajectory's energy whenever the search jumps to an unrelated structure. A real change of electronic state at a given structure shows against its single point, and is then listed as a doubt."}, "known_errors": ["This sort of step missed our check against measurements. Against 3 measured activation energies of hydrides' and HCl's sticking on Si(001) and Ge(001), with zero-point terms added and the lowest of our mechanisms for each, r²SCAN+rVV10 was off by 0.33 eV on average (98% of their mean size), and too low in each. On the same structures the error was 0.26 eV (77%) in HSE06-D3(BJ), 0.21 eV (62%) in rev-vdW-DF2, 0.19 eV (57%) in RPBE. An apparent activation energy of sticking is only a rough measure of the saddle's energy from the gas.", "In 94 random steps of this kind, a second search with two to four times the tries found a path more than 0.1 eV lower, or one with no barrier, in 6, where barriers averaged 1.0 eV. Six slower ones hadn't ended, and neither search can find a mechanism that wasn't among its routes.", "On our structures, mostly of non-metals, VASP's single points repeated 133 of r²SCAN+rVV10's barriers to 0.008 eV on average (1% of their mean size), and 159 reaction energies to 0.012 eV (1%). A finer k-mesh moved such values by under 0.01 eV on average (under 1%), and by 0.17 eV at most.", "Energies are electronic ones, extrapolated to no smearing, with no zero-point, thermal or entropy terms and no spin–orbit coupling. They hold for this slab and coverage, and the slab's size wasn't varied for this case."], "reacting_bonds": {"site_and_mechanism": "GeH₃ goes to the P atom and H to the Ge atom", "bonds_to_form": ["Ge145–P12", "H146–Ge11"], "bonds_to_break": ["Ge145–H146"]}, "outcome": "One saddle was found on the path.", "values": [{"quantity": "barrier", "definition": "The energy of the saddle less that of the path's start.", "eV": {"r²SCAN+rVV10": 0.51, "HSE06-D3(BJ)": 0.5, "rev-vdW-DF2": 0.53, "RPBE": 0.58}, "agreement": "The slab's 3 methods with dispersion span 0.03 eV, or 6% of r²SCAN+rVV10's value.", "zero_point_term_to_add_eV": {"r²SCAN+rVV10": -0.03}}, {"quantity": "saddle's energy from the gas", "definition": "The energy of the saddle less that of the reactants apart. It's negative where the saddle lies below the gas's level.", "eV": {"r²SCAN+rVV10": 0.18, "HSE06-D3(BJ)": 0.08, "rev-vdW-DF2": 0.26, "RPBE": 0.59}, "agreement": "The slab's 3 methods with dispersion agree on the sign, and span 0.18 eV, or 100% of r²SCAN+rVV10's value. RPBE, without dispersion, has the same sign as r²SCAN+rVV10.", "zero_point_term_to_add_eV": {"r²SCAN+rVV10": -0.01}}, {"quantity": "reverse barrier", "definition": "The energy of the saddle less that of the path's end.", "eV": {"r²SCAN+rVV10": 1.53, "HSE06-D3(BJ)": 1.59, "rev-vdW-DF2": 1.39, "RPBE": 1.36}, "agreement": "The slab's 3 methods with dispersion span 0.20 eV, or 13% of r²SCAN+rVV10's value.", "zero_point_term_to_add_eV": {"r²SCAN+rVV10": -0.06}}, {"quantity": "adsorption energy", "definition": "The energy of the path's start less that of the reactants apart. It's negative where the gas binds, before it reacts. Only places near the reacting sites were searched.", "eV": {"r²SCAN+rVV10": -0.33, "HSE06-D3(BJ)": -0.42, "rev-vdW-DF2": -0.27, "RPBE": 0.01}, "agreement": "The slab's 3 methods with dispersion agree on the sign, and span 0.15 eV, or 45% of r²SCAN+rVV10's value.", "zero_point_term_to_add_eV": {"r²SCAN+rVV10": 0.02}}, {"quantity": "reaction energy", "definition": "The energy of the path's end less that of the reactants apart. It's negative where the step releases energy. The product is the minimum in which this path ends, and may not be the lowest.", "eV": {"r²SCAN+rVV10": -1.34, "HSE06-D3(BJ)": -1.5, "rev-vdW-DF2": -1.13, "RPBE": -0.77}, "agreement": "The slab's 3 methods with dispersion agree on the sign, and span 0.37 eV, or 28% of r²SCAN+rVV10's value. RPBE, without dispersion, has the same sign as r²SCAN+rVV10.", "zero_point_term_to_add_eV": {"r²SCAN+rVV10": 0.05}}], "rate_constants": {"about": "log₁₀ of rates in s⁻¹ over one saddle at one site, by harmonic transition-state theory. Each takes its method's energies, and r²SCAN+rVV10's quantum vibrations of the atoms that the zero-point terms cover, with those under 50 cm⁻¹ raised to that. The spread is that of the methods with dispersion. It isn't the whole error, since tunnelling, other paths, anharmonic motion and the other atoms' entropy are left out. None is given where a barrier is too low for the theory, or from a molecule that the method binds by under 3kT. They haven't been checked against measurements, and aren't rates of growth or etching.", "tables": [{"of": "From the gas over the saddle. It's for a free site and an ideal gas at 1 Torr, and holds while adsorbed molecules mostly desorb again. None is given where they would mostly fill the site.", "rates": [{"celsius": 300, "log10_per_second": {"r²SCAN+rVV10": 0.6, "HSE06-D3(BJ)": 1.5, "rev-vdW-DF2": -0.1, "RPBE": -3.0}, "spread_in_decades": 1.6}, {"celsius": 400, "log10_per_second": {"r²SCAN+rVV10": 0.9, "HSE06-D3(BJ)": 1.7, "rev-vdW-DF2": 0.3, "RPBE": -2.2}, "spread_in_decades": 1.4}, {"celsius": 500, "log10_per_second": {"r²SCAN+rVV10": 1.2, "HSE06-D3(BJ)": 1.8, "rev-vdW-DF2": 0.6, "RPBE": -1.5}, "spread_in_decades": 1.2}]}, {"of": "From the path's start over the saddle. The molecule can desorb instead, so this doesn't rank gases by how readily they react.", "rates": [{"celsius": 300, "log10_per_second": {"r²SCAN+rVV10": 7.8, "HSE06-D3(BJ)": 7.8, "rev-vdW-DF2": 7.6, "RPBE": null}, "spread_in_decades": 0.2}, {"celsius": 400, "log10_per_second": {"r²SCAN+rVV10": 8.4, "HSE06-D3(BJ)": 8.4, "rev-vdW-DF2": 8.2, "RPBE": null}, "spread_in_decades": 0.2}, {"celsius": 500, "log10_per_second": {"r²SCAN+rVV10": 8.9, "HSE06-D3(BJ)": 8.9, "rev-vdW-DF2": 8.7, "RPBE": null}, "spread_in_decades": 0.2}]}, {"of": "Backwards from the path's end over the saddle.", "rates": [{"celsius": 300, "log10_per_second": {"r²SCAN+rVV10": -0.3, "HSE06-D3(BJ)": -0.9, "rev-vdW-DF2": 0.8, "RPBE": 1.1}, "spread_in_decades": 1.7}, {"celsius": 400, "log10_per_second": {"r²SCAN+rVV10": 1.6, "HSE06-D3(BJ)": 1.2, "rev-vdW-DF2": 2.6, "RPBE": 2.9}, "spread_in_decades": 1.4}, {"celsius": 500, "log10_per_second": {"r²SCAN+rVV10": 3.1, "HSE06-D3(BJ)": 2.7, "rev-vdW-DF2": 3.9, "RPBE": 4.2}, "spread_in_decades": 1.2}]}]}, "notes": ["HSE06-D3(BJ)'s values are less sure, since the program warned of the surface before the step (gap may close)."], "states": {"about": "All of these are r²SCAN+rVV10's, unless a key names another method. An atom's number is its place in the cell, and a bonded neighbour is any atom within about 1.3 times the sum of the covalent radii, which at a saddle can be a mere contact. Energies count from the surface before the step, with any arriving gas far away. An imaginary wavenumber is from DFT's curvature along a direction that the optimiser's model gave, so its size is a lower limit. Stiff vibrations are the harmonic ones above 1300 cm⁻¹, of the atoms around the reacting bonds alone. Bader's charges are left out where their basins were doubtful, and on a slab with covalent bonds between like atoms, where their signs can mislead. Löwdin's are on another scale, and are too positive by the electrons that their orbitals miss, as their mean shows. Atoms' moments are Hirshfeld's. A slab's gap and edges are those of the whole thin slab at its k-points, surface states and underside included, so they aren't the material's own. Those points omit Γ, so they can overstate even the slab's gap, and serve only to compare states. Where a molecule has no bound empty level, its LUMO is a state of its box. The dipole is the whole cell's, and is positive where its positive end is on top.", "in_order": [{"state": "the surface before the step", "is": "a minimum", "bonded_neighbours_Å": {"Ge11": "P12 2.35, Ge23 2.44, Ge27 2.44", "P12": "Ge11 2.35, Ge28 2.39, Ge24 2.39"}, "loewdin_charges_e": {"Ge11": 0.17, "P12": -0.09, "mean of all atoms": 0.03}, "moments_muB": {"cell": 1.0, "Ge11": 0.24, "Ge8": 0.16, "Ge16": 0.16}, "gap_eV": {"r²SCAN+rVV10": 0.25, "HSE06-D3(BJ)": 0.4}, "band_edges_from_the_vacuum_eV": {"r²SCAN+rVV10": {"highest_filled": -4.67, "lowest_empty": -4.42}, "HSE06-D3(BJ)": {"highest_filled": -4.57, "lowest_empty": -4.17}}, "dipole_e_Å": -0.16}, {"state": "the arriving gas", "is": "a molecule of GeH₄", "lengths_Å": {"Ge145–H146": 1.52}, "stiff_vibrations_per_cm": [2165, 2175, 2176, 2176], "bonded_neighbours_Å": {"Ge145": "H146 1.52, H149 1.52, H148 1.52, H147 1.52", "H146": "Ge145 1.52"}, "loewdin_charges_e": {"Ge145": 0.39, "H146": -0.04, "mean of all atoms": 0.04}, "homo_lumo_gap_eV": {"r²SCAN+rVV10": 8.5, "HSE06-D3(BJ)": 8.66}}, {"state": "the path's start", "is": "a minimum", "energy_eV": -0.33, "lengths_Å": {"Ge145–P12": 3.71, "H146–Ge11": 1.97, "Ge145–H146": 1.58}, "stiff_vibrations_per_cm": [1805, 2162, 2193, 2203], "bonded_neighbours_Å": {"Ge11": "P12 2.38, Ge27 2.46, Ge23 2.47", "P12": "Ge24 2.38, Ge11 2.38, Ge28 2.40", "Ge145": "H148 1.51, H147 1.52, H149 1.52, H146 1.58", "H146": "Ge145 1.58"}, "loewdin_charges_e": {"Ge11": 0.25, "P12": -0.13, "Ge145": 0.47, "H146": -0.07, "mean of all atoms": 0.03}, "moments_muB": {"cell": 1.0, "Ge16": 0.54}, "gap_eV": {"r²SCAN+rVV10": 0.39, "HSE06-D3(BJ)": 0.68}, "dipole_e_Å": 0.17}, {"state": "the saddle", "is": "a saddle", "energy_eV": 0.18, "lengths_Å": {"Ge145–P12": 2.75, "H146–Ge11": 1.67, "Ge145–H146": 1.85}, "angles_deg": {"H146–Ge145–P12": 72, "Ge145–H146–Ge11": 128}, "imaginary_wavenumber_per_cm": 254, "stiff_vibrations_per_cm": [1550, 2059, 2111, 2166], "bonded_neighbours_Å": {"Ge11": "H146 1.67, P12 2.42, Ge23 2.47, Ge27 2.48", "P12": "Ge24 2.37, Ge28 2.40, Ge11 2.42, Ge145 2.75", "Ge145": "H148 1.52, H147 1.52, H149 1.54, H146 1.85, P12 2.75", "H146": "Ge11 1.67, Ge145 1.85"}, "loewdin_charges_e": {"Ge11": 0.21, "P12": -0.1, "Ge145": 0.48, "H146": -0.05, "mean of all atoms": 0.03}, "moments_muB": {"cell": 1.0, "Ge16": 0.54}, "gap_eV": {"r²SCAN+rVV10": 0.4, "HSE06-D3(BJ)": 0.7}, "dipole_e_Å": 0.07}, {"state": "the path's end", "is": "a minimum", "energy_eV": -1.34, "lengths_Å": {"Ge145–P12": 2.31, "H146–Ge11": 1.55, "Ge145–H146": 3.46}, "stiff_vibrations_per_cm": [2020, 2135, 2155, 2164], "bonded_neighbours_Å": {"Ge11": "H146 1.55, P12 2.45, Ge23 2.47, Ge27 2.47", "P12": "Ge145 2.31, Ge24 2.38, Ge28 2.42, Ge11 2.45", "Ge145": "H148 1.52, H149 1.52, H147 1.52, P12 2.31", "H146": "Ge11 1.55"}, "loewdin_charges_e": {"Ge11": 0.15, "P12": 0.05, "Ge145": 0.39, "H146": -0.03, "mean of all atoms": 0.03}, "moments_muB": {"cell": 1.0, "Ge16": 0.54}, "gap_eV": {"r²SCAN+rVV10": 0.46, "HSE06-D3(BJ)": 0.77}, "dipole_e_Å": 0.04}]}, "structures": {"about": "Positions in Å of the reacting groups and the atoms that hold them, with the vacuum along +z. The slab is periodic in its plane, so two bonded atoms may be printed a cell apart. The minima and saddles are r²SCAN+rVV10's.", "the path's start": "Ge11 8.94 8.01 14.85; P12 11.28 8.01 15.32; Ge23 8.13 5.81 14.08; Ge24 11.87 6.11 14.02; Ge27 8.14 10.21 14.09; Ge28 11.86 9.97 14.05; Ge145 8.93 8.24 18.18; H146 8.34 8.01 16.73; H147 9.73 6.99 18.49; H148 9.78 9.49 18.11; H149 7.71 8.39 19.07", "the saddle": "Ge11 8.83 8.02 14.99; P12 11.25 8.01 15.20; Ge23 8.13 5.83 14.07; Ge24 11.88 6.07 14.00; Ge27 8.13 10.22 14.10; Ge28 11.87 10.02 14.03; Ge145 10.31 7.73 17.77; H146 8.86 7.97 16.65; H147 11.12 6.44 17.79; H148 11.03 9.01 18.14; H149 9.14 7.53 18.76", "the path's end": "Ge11 8.76 8.01 15.19; P12 11.20 8.01 15.06; Ge23 8.14 5.88 14.10; Ge24 11.88 6.00 13.97; Ge27 8.15 10.15 14.13; Ge28 11.86 10.08 14.00; Ge145 12.04 7.94 17.21; H146 8.61 7.98 16.73; H147 13.53 7.68 17.10; H148 11.76 9.28 17.87; H149 11.34 6.80 17.94"}, "run_times": ["relaxations with the learned potential PET-MAD and D3(BJ) (144 atoms): 40 s on 8 vCPUs (AMD EPYC).", "a run of our DFT code that needed more memory, 9 runs (144 to 149 atoms): 403 to 1,071 s each on 16 vCPUs (AMD EPYC, Intel Xeon).", "r²SCAN+rVV10 relaxation in our DFT code, with the learned potential PET-MAD choosing the steps, 4 runs (144 to 149 atoms): 267 to 1,181 s each on 32 vCPUs (AMD EPYC, Intel Xeon).", "r²SCAN+rVV10 single point in our DFT code, with a search for lower electronic states, 8 runs (144 to 149 atoms): 416 to 2,477 s each on 16 vCPUs (AMD EPYC, Intel Xeon).", "r²SCAN+rVV10 relaxation in our DFT code, with the learned potential PET-MAD choosing the steps (144 atoms): 626 s on 16 vCPUs (AMD EPYC).", "search for the step's paths with the learned potential PET-MAD and D3(BJ), 2 runs (149 to 163 atoms): 962 to 1,791 s each on 16 vCPUs (AMD EPYC).", "r²SCAN+rVV10 relaxation of a molecule in our DFT code, with the learned potential PET-MAD choosing the steps (5 atoms): 18 s on 8 vCPUs (AMD EPYC).", "r²SCAN+rVV10 single point of a molecule in our DFT code, with a search for lower electronic states (5 atoms): 19 s on 8 vCPUs (AMD EPYC).", "r²SCAN+rVV10 search for saddles and their ends in our DFT code, with the learned potential PET-MAD choosing the steps (149 atoms): 6,039 s on 32 vCPUs (AMD EPYC).", "rev-vdW-DF2 single point of a molecule in our DFT code, with a search for lower electronic states (5 atoms): 11 s on 8 vCPUs (AMD EPYC).", "RPBE single point of a molecule in our DFT code, with a search for lower electronic states (5 atoms): 6 s on 8 vCPUs (AMD EPYC).", "HSE06-D3(BJ) single point of a molecule in our DFT code, with a search for lower electronic states (5 atoms): 16 s on 8 vCPUs (AMD EPYC).", "rev-vdW-DF2 single point in our DFT code, with a search for lower electronic states (144 atoms): 934 s on 16 vCPUs (Intel Xeon).", "RPBE single point in our DFT code, with a search for lower electronic states (144 atoms): 420 s on 16 vCPUs (AMD EPYC).", "HSE06-D3(BJ) single point in our DFT code, with a search for lower electronic states (144 atoms): 40 s on one H100.", "rev-vdW-DF2 single points on 3 structures in our DFT code, with a search for lower electronic states (149 atoms): 864 s on 16 vCPUs (AMD EPYC).", "RPBE single points on 3 structures in our DFT code, with a search for lower electronic states (149 atoms): 803 s on 16 vCPUs (AMD EPYC).", "HSE06-D3(BJ) single points on 3 structures in our DFT code, with a search for lower electronic states (149 atoms): 127 s on one H100.", "r²SCAN+rVV10 force constants by finite differences in our DFT code, 4 runs (144 to 149 atoms): 1,595 to 2,258 s each on 32 vCPUs (AMD EPYC, Intel Xeon).", "r²SCAN+rVV10 force constants by finite differences in our DFT code (5 atoms): 53 s on 8 vCPUs (AMD EPYC)."]}